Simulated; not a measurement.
{"formula": "Ag2Te", "space_group": "P2_1/c", "property": "a calculation that gave no result", "of": {"calculation": "the study of a defect", "settings": {"put": "vacancy", "on": "Te", "light": true}}, "method": {"name": "the study of a defect, for the crystal as relaxed in r²SCAN", "program": "dft"}, "notes": ["The remaining notes are on the crystal's structure and ground state.", "A real form can lie above another if it is made at high pressure or temperature. DFT can also misrank two forms, as r²SCAN puts rutile above anatase, and hcp Co above bcc.", "r²SCAN puts Cu's and Ag's filled d levels too high, so such a compound's gap is typically 0.6 to 1.1 eV too narrow, and can close."], "caution": "The crystal's structure or ground state is in some doubt; see the notes after the results.", "structure": {"cell": {"a": 8.004, "b": 4.498, "c": 9.054, "beta": 121.93}, "sites": [["Ag", "4e", 0.0322, 0.1174, 0.1589], ["Ag", "4e", 0.3349, 0.645, 0.3471], ["Te", "4e", 0.2724, 0.1468, 0.5316]], "relaxed_in": "r²SCAN", "starting_structure": "a measured one from the Crystallography Open Database"}, "ground_state": {"method": "r²SCAN", "program": "dft", "energy_above_hull_meV_per_atom": 9, "magnetic_order": "none"}, "notes_on_the_results": {"notes": ["The crystal has no gap in HSE06, so its defects have no levels.", "The remaining notes are on the crystal's structure and ground state.", "The crystal lies 9 meV per atom above another structure of this formula, one from our own calculations in space group P2_1/c too but with its atoms arranged differently."]}, "run_times": {"this_calculation": ["r²SCAN single point (12 atoms, 32 k-points): 12 s on 4 vCPUs (AMD EPYC).", "HSE06 single point with band energies (12 atoms, 54 k-points, bands at 5 k-points): 3.3 min on 16 vCPUs (AMD EPYC).", "HSE06 single point (12 atoms, 54 k-points): 97 s on 16 vCPUs (AMD EPYC).", "Together these used 79 vCPU-minutes."]}}